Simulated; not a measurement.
{"material": "NbPt₂ on GaAs(110)", "family": "metallic compounds on III–V and II–VI semiconductors", "design": {"semiconductor": "GaAs", "face": "(110)", "contact": "NbPt2"}, "name": "NbPt₂ on GaAs(110)", "semiconductor": "GaAs", "semiconductor_face": "(110)", "contact": "NbPt2", "contact_structure": "relaxed from COD 1523673", "contact_space_group": "Immm", "spin": "none, so any magnetic order is left out", "terminating_element": null, "segregated_element": null, "method": "Periodic cells of alternating semiconductor and contact, each with two interfaces and its own orientation of the contact, which takes the strain. The learned potential PET-MAD chose each cell's endings and arrangement. Our DFT code then relaxed all but the semiconductor's middle in r²SCAN (PAW, 480 eV). A barrier joins r²SCAN's Fermi level to the bulk's HSE06 band edges through the electrostatic potential in that middle, with spin–orbit coupling in the valence edge. It and the interface energy are means of the cell's two interfaces. The interface energy is against the bulk semiconductor and the strained contact, whose strain energy is the learned potential's, at the chemical potentials given, which are in the middle of any range that is left free, and against the pure element for any added atoms. That with no reservoir has each cell at the potentials that favour it least, of those that the two crystals allow. A relaxation has settled once its forces are under 0.12 eV/Å and the next step promises under 0.03 eV, or once they are under 0.35 eV/Å and two steps have gained under 0.03 eV.", "check_against_measurements": {"summary": "This method failed its comparison with measurements on such contacts. Against 47 published barriers of cleanly laid contacts on III–V crystals, nearly all pure metals and two on an antimony-covered face, it was 0.30 eV off (root mean square), and 0.19 eV too low on average. The difference between two contacts on one crystal was 0.22 eV off, which is worse than the 0.17 eV of predicting none, though the difference between two semiconductors under one metal did beat that. These compounds, the ordered alloys and interface energies are unchecked. So these values are this method's, and aren't known to be a real contact's.", "properties": {}}, "notes": ["arsenic's chemical potential is against its layers as r²SCAN relaxed them, which lie much further apart than in grey arsenic", "every interface is clean and at 0 K; the search lets the outer 3 to 4 Å of each crystal mix, which for a reactive metal can take up most or all of the contact, as that may be only 11 Å thick", "the search is short and can miss the lowest arrangement, and the barriers have no image lowering or band bending", "the k-mesh is shifted to leave out the zone's centre, so states at a band's very edge aren't sampled; a negative barrier means that the Fermi level lies in the band, and its size is rough", "VASP supplied the band edges' small steps from the k-mesh to the true extrema, and the spin–orbit shift"], "electron_barrier_eV": 0.66, "hole_barrier_eV": 0.56, "hse06_band_gap_eV": 1.23, "interface_energy_J_per_m2": 1.13, "interface_energy_with_no_reservoir_J_per_m2": 1.6, "values_are": "means over the cells", "cells_without_a_result": 0, "barrier_standard_error_eV": 0.1, "barrier_standard_error_is": "from the 0.14 eV by which such a contact's cells usually scatter", "chemical_potentials_against_the_elements_eV": {"Ga": -0.45, "As": -0.45, "Nb": -1.16, "Pt": -0.58}, "cells": [{"contact_face": "(001)", "contact_strains_percent": [1.0, 1.0], "area_angstrom2": 45.5, "formula": "As26Ga26Nb12Pt28", "electron_barrier_eV": 0.63, "hole_barrier_eV": 0.6, "interface_energy_J_per_m2": 1.04, "rough_electron_barriers_at_the_semiconductors_upper_and_lower_faces_from_the_field_in_its_middle_eV": [0.46, 0.8], "k_mesh": [4, 4, 1], "largest_force_eV_per_angstrom": 0.058, "relaxation_settled": true, "thickest_mixed_layer_angstrom": 0.8, "contact_atoms": 40, "contact_atoms_over_3.6_angstrom_from_the_semiconductors": 23, "structure_from_the_learned_potential": {"lattice_angstrom": [[4.01, 5.671, 0.0], [-4.01, 5.671, 0.0], [0.006, 2.613, 39.599]], "species": ["Nb", "Nb", "Nb", "Nb", "Pt", "Pt", "Pt", "Pt", "As", "Ga", "Pt", "Pt", "As", "Ga", "Ga", "Ga", "As", "As", "Ga", "Ga", "As", "As", "Ga", "As", "Ga", "As", "Ga", "As", "Ga", "As", "Ga", "As", "Ga", "As", "Ga", "As", "Ga", "As", "Ga", "As", "Ga", "As", "Ga", "As", "Ga", "As", "Ga", "As", "Ga", "As", "As", "As", "Ga", "Ga", "As", "As", "Ga", "Ga", "As", "As", "Pt", "Pt", "Ga", "Ga", "Pt", "Pt", "Pt", "Pt", "Nb", "Nb", "Nb", "Nb", "Pt", "Pt", "Pt", "Pt", "Pt", "Pt", "Pt", "Pt", "Nb", "Nb", "Nb", "Nb", "Pt", "Pt", "Pt", "Pt", "Pt", "Pt", "Pt", "Pt"], "cartesian_positions_angstrom": [[-0.015, 6.997, -15.672], [-0.016, 1.38, -15.619], [-0.011, 4.179, -15.587], [-0.018, 9.884, -15.503], [-1.958, 5.61, -14.17], [1.943, 5.593, -14.124], [-2.005, 8.457, -14.1], [1.973, 8.446, -14.062], [0.007, 0.978, -13.016], [-0.058, 7.111, -12.884], [-0.045, 9.796, -12.397], [0.002, 4.61, -12.406], [-1.904, 3.335, -11.614], [1.827, 3.236, -11.543], [0.003, 11.197, -10.242], [0.017, 5.694, -10.17], [2.067, 7.104, -9.978], [-2.05, 7.061, -9.949], [-2.014, 8.51, -7.988], [2.018, 8.547, -7.99], [-0.011, 9.935, -8.06], [0.016, 4.307, -8.068], [0.0, 0.0, -6.015], [-2.005, 7.088, -6.015], [0.0, 5.671, -6.015], [2.005, 7.088, -6.015], [2.005, 2.835, -4.01], [0.0, 9.924, -4.01], [-2.005, 2.835, -4.01], [0.0, 4.253, -4.01], [-4.01, 5.671, -2.005], [-2.005, 7.088, -2.005], [0.0, 5.671, -2.005], [2.005, 7.088, -2.005], [2.005, 2.835, 0.0], [0.0, 9.924, 0.0], [-2.005, 2.835, 0.0], [0.0, 4.253, 0.0], [0.0, 0.0, 2.005], [-2.005, 7.088, 2.005], [0.0, 5.671, 2.005], [2.005, 7.088, 2.005], [-2.005, 8.506, 4.01], [0.0, 9.924, 4.01], [-2.005, 2.835, 4.01], [0.0, 4.253, 4.01], [0.0, 0.0, 6.015], [-2.005, 7.088, 6.015], [0.0, 5.671, 6.015], [2.005, 7.088, 6.015], [-0.001, 4.277, 8.065], [-0.001, 9.946, 8.065], [-2.006, 8.528, 7.983], [2.005, 8.528, 7.983], [-2.007, 7.045, 9.937], [2.007, 7.045, 9.937], [0.001, 5.592, 10.186], [0.001, 11.255, 10.189], [1.994, 3.184, 11.637], [-2.006, 3.184, 11.637], [-0.007, 4.374, 12.343], [-0.007, 10.028, 12.345], [-0.01, 6.768, 13.021], [-0.01, 1.081, 13.022], [-2.016, 8.218, 14.032], [1.998, 8.218, 14.032], [1.995, 5.366, 14.159], [-2.013, 5.365, 14.159], [-0.011, 9.662, 15.565], [-0.011, 3.992, 15.568], [-0.011, 6.812, 15.711], [-0.012, 1.145, 15.711], [1.996, 5.387, 16.949], [1.994, 8.245, 16.912], [-2.017, 5.387, 16.95], [-2.014, 8.245, 16.911], [-0.01, 6.813, 18.431], [-0.01, 9.643, 18.398], [-0.01, 1.142, 18.433], [-0.011, 3.974, 18.392], [-2.018, 8.229, 19.808], [1.997, 5.389, 19.814], [1.998, 8.226, 19.812], [-2.017, 5.391, 19.814], [-0.012, 6.808, 21.214], [-0.005, 9.639, 21.19], [-0.006, 1.136, 21.218], [-0.013, 3.978, 21.179], [-2.026, 8.219, 22.652], [2.006, 5.401, 22.669], [2.006, 8.22, 22.667], [-2.025, 5.4, 22.696]]}, "structure_relaxed_in_r2scan": {"lattice_angstrom": [[4.01, 5.671, 0.0], [-4.01, 5.671, 0.0], [-0.011, 2.636, 39.591]], "species": ["Nb", "Nb", "Nb", "Nb", "Pt", "Pt", "Pt", "Pt", "As", "Ga", "Pt", "Pt", "As", "Ga", "Ga", "Ga", "As", "As", "Ga", "Ga", "As", "As", "Ga", "As", "Ga", "As", "Ga", "As", "Ga", "As", "Ga", "As", "Ga", "As", "Ga", "As", "Ga", "As", "Ga", "As", "Ga", "As", "Ga", "As", "Ga", "As", "Ga", "As", "Ga", "As", "As", "As", "Ga", "Ga", "As", "As", "Ga", "Ga", "As", "As", "Pt", "Pt", "Ga", "Ga", "Pt", "Pt", "Pt", "Pt", "Nb", "Nb", "Nb", "Nb", "Pt", "Pt", "Pt", "Pt", "Pt", "Pt", "Pt", "Pt", "Nb", "Nb", "Nb", "Nb", "Pt", "Pt", "Pt", "Pt", "Pt", "Pt", "Pt", "Pt"], "cartesian_positions_angstrom": [[0.001, 6.961, -15.704], [0.006, 1.286, -15.652], [0.014, 4.132, -15.599], [0.003, 9.805, -15.536], [-1.908, 5.55, -14.209], [1.894, 5.499, -14.143], [-1.981, 8.393, -14.147], [1.97, 8.375, -14.065], [0.045, 1.087, -13.071], [-0.052, 7.088, -12.918], [-0.031, 9.762, -12.419], [-0.02, 4.668, -12.317], [-1.902, 3.282, -11.647], [1.807, 3.181, -11.616], [0.004, 11.161, -10.273], [0.018, 5.721, -10.1], [2.08, 7.103, -9.953], [-2.068, 7.063, -9.951], [-2.02, 8.508, -7.982], [2.011, 8.563, -7.976], [-0.026, 9.941, -8.053], [0.016, 4.308, -8.037], [0.0, 0.0, -6.015], [-2.005, 7.088, -6.015], [0.0, 5.671, -6.015], [2.005, 7.088, -6.015], [2.005, 2.835, -4.01], [0.0, 9.924, -4.01], [-2.005, 2.835, -4.01], [0.0, 4.253, -4.01], [-4.01, 5.671, -2.005], [-2.005, 7.088, -2.005], [0.0, 5.671, -2.005], [2.005, 7.088, -2.005], [2.005, 2.835, 0.0], [0.0, 9.924, 0.0], [-2.005, 2.835, 0.0], [0.0, 4.253, 0.0], [0.0, 0.0, 2.005], [-2.005, 7.088, 2.005], [0.0, 5.671, 2.005], [2.005, 7.088, 2.005], [-2.005, 8.506, 4.01], [0.0, 9.924, 4.01], [-2.005, 2.835, 4.01], [0.0, 4.253, 4.01], [0.0, 0.0, 6.015], [-2.005, 7.088, 6.015], [0.0, 5.671, 6.015], [2.005, 7.088, 6.015], [-0.001, 4.301, 8.059], [-0.001, 9.971, 8.059], [-2.006, 8.553, 7.968], [2.004, 8.553, 7.968], [-2.007, 7.085, 9.922], [2.003, 7.086, 9.924], [-0.002, 5.632, 10.172], [-0.002, 11.303, 10.171], [2.005, 3.163, 11.693], [-2.007, 3.164, 11.696], [-0.001, 4.404, 12.323], [-0.002, 10.078, 12.324], [-0.008, 6.75, 13.023], [-0.006, 1.085, 13.022], [-2.012, 8.142, 14.053], [1.996, 8.14, 14.056], [2.002, 5.275, 14.154], [-2.01, 5.274, 14.155], [-0.005, 9.582, 15.601], [-0.007, 3.911, 15.598], [-0.005, 6.725, 15.696], [-0.006, 1.052, 15.694], [2.0, 5.332, 16.964], [1.998, 8.18, 16.905], [-2.013, 5.333, 16.968], [-2.01, 8.18, 16.903], [-0.004, 6.769, 18.399], [-0.005, 9.582, 18.388], [-0.008, 1.098, 18.399], [-0.007, 3.918, 18.371], [-2.016, 8.182, 19.801], [2.002, 5.339, 19.789], [2.006, 8.174, 19.81], [-2.015, 5.346, 19.788], [-0.014, 6.761, 21.202], [0.003, 9.6, 21.194], [-0.005, 1.096, 21.204], [-0.013, 3.941, 21.155], [-2.023, 8.199, 22.608], [2.0, 5.362, 22.634], [2.004, 8.185, 22.638], [-2.005, 5.372, 22.685]]}}, {"contact_face": "(001)", "contact_strains_percent": [1.0, 1.0], "area_angstrom2": 68.2, "formula": "As42Ga43Nb18Pt43", "electron_barrier_eV": 0.7, "hole_barrier_eV": 0.53, "interface_energy_J_per_m2": 1.22, "rough_electron_barriers_at_the_semiconductors_upper_and_lower_faces_from_the_field_in_its_middle_eV": [0.62, 0.78], "k_mesh": [4, 4, 1], "largest_force_eV_per_angstrom": 0.109, "relaxation_settled": true, "thickest_mixed_layer_angstrom": 1.2, "contact_atoms": 61, "contact_atoms_over_3.6_angstrom_from_the_semiconductors": 37, "structure_from_the_learned_potential": {"lattice_angstrom": [[4.01, 5.671, 0.0], [-8.019, 5.671, 0.0], [-5.655, -0.043, 42.374]], "species": ["Nb", "Nb", "Nb", "Nb", "Nb", "Nb", "Pt", "Pt", "Pt", "Pt", "Pt", "Pt", "As", "Ga", "Pt", "Pt", "Pt", "Ga", "Ga", "As", "As", "Ga", "Ga", "As", "Ga", "As", "As", "As", "As", "Ga", "As", "Ga", "Ga", "Ga", "Ga", "Ga", "As", "As", "As", "Ga", "As", "Ga", "As", "Ga", "As", "Ga", "As", "Ga", "As", "Ga", "As", "Ga", "As", "Ga", "As", "Ga", "As", "Ga", "As", "Ga", "As", "Ga", "As", "Ga", "As", "Ga", "As", "Ga", "As", "Ga", "As", "Ga", "As", "Ga", "As", "Ga", "As", "Ga", "As", "Ga", "As", "As", "As", "As", "Ga", "Ga", "Ga", "Ga", "Ga", "Ga", "As", "As", "As", "As", "As", "Ga", "Ga", "Pt", "As", "Pt", "Pt", "Pt", "Ga", "Ga", "Pt", "Pt", "Pt", "Pt", "Pt", "Pt", "Nb", "Nb", "Nb", "Nb", "Nb", "Nb", "Pt", "Pt", "Pt", "Pt", "Pt", "Pt", "Pt", "Pt", "Pt", "Pt", "Pt", "Pt", "Nb", "Nb", "Nb", "Nb", "Nb", "Nb", "Pt", "Pt", "Pt", "Pt", "Pt", "Pt", "Pt", "Pt", "Pt", "Pt", "Pt", "Pt"], "cartesian_positions_angstrom": [[-4.619, 3.576, -17.739], [-3.283, 8.292, -17.644], [-0.61, 0.73, -17.62], [-5.985, 7.346, -17.612], [0.753, 5.462, -17.592], [-1.948, 4.544, -17.603], [0.052, 3.066, -16.253], [-6.61, 4.96, -16.268], [-1.332, 6.9, -16.255], [-2.673, 2.19, -16.222], [-4.013, 5.965, -16.18], [-5.234, 9.556, -16.13], [1.637, 5.744, -14.914], [-4.516, 3.521, -14.871], [-2.051, 4.493, -14.817], [-2.897, 8.487, -14.563], [-6.379, 7.288, -14.52], [-0.91, 2.211, -14.091], [-3.774, 10.945, -14.063], [-4.164, 6.559, -13.811], [-0.439, 5.825, -13.548], [-6.094, 8.381, -12.302], [-2.018, 8.524, -12.174], [-3.923, 4.221, -12.195], [-1.918, 2.812, -11.933], [-4.098, 9.864, -11.924], [0.066, 4.25, -11.767], [-6.021, 7.083, -10.135], [-1.998, 7.084, -10.122], [-4.014, 5.66, -10.102], [2.025, 7.099, -9.94], [-4.005, 11.349, -9.97], [0.028, 5.727, -9.876], [-6.0, 8.465, -8.065], [-2.01, 8.482, -8.064], [-2.011, 2.871, -7.983], [-4.025, 4.264, -8.058], [-4.008, 9.9, -8.005], [0.017, 4.233, -7.966], [-4.01, 5.671, -6.015], [-2.005, 7.088, -6.015], [0.0, 0.0, -6.015], [-6.015, 7.088, -6.015], [0.0, 5.671, -6.015], [-2.005, 1.418, -6.015], [-2.005, 8.506, -4.01], [-4.01, 4.253, -4.01], [2.005, 2.835, -4.01], [-4.01, 9.924, -4.01], [-2.005, 2.835, -4.01], [0.0, 4.253, -4.01], [-4.01, 5.671, -2.005], [-2.005, 7.088, -2.005], [0.0, 0.0, -2.005], [-6.015, 7.088, -2.005], [0.0, 5.671, -2.005], [-2.005, 1.418, -2.005], [-2.005, 8.506, 0.0], [-4.01, 4.253, 0.0], [2.005, 2.835, 0.0], [-4.01, 9.924, 0.0], [-2.005, 2.835, 0.0], [0.0, 4.253, 0.0], [-4.01, 5.671, 2.005], [-2.005, 7.088, 2.005], [0.0, 0.0, 2.005], [-6.015, 7.088, 2.005], [0.0, 5.671, 2.005], [-2.005, 1.418, 2.005], [-2.005, 8.506, 4.01], [-4.01, 4.253, 4.01], [2.005, 2.835, 4.01], [-4.01, 9.924, 4.01], [-2.005, 2.835, 4.01], [0.0, 4.253, 4.01], [-4.01, 5.671, 6.015], [-2.005, 7.088, 6.015], [0.0, 0.0, 6.015], [-6.015, 7.088, 6.015], [0.0, 5.671, 6.015], [-2.005, 1.418, 6.015], [-4.064, 9.886, 7.952], [-3.962, 4.236, 7.982], [-0.0, 4.238, 8.069], [-2.001, 8.562, 7.98], [-1.988, 2.814, 8.058], [-6.042, 8.45, 8.067], [-3.874, 5.716, 9.897], [-4.14, 11.284, 9.933], [-0.005, 5.784, 9.971], [-6.046, 6.862, 10.007], [-1.948, 7.28, 10.044], [1.991, 7.168, 10.176], [-4.383, 9.528, 11.626], [-3.158, 4.592, 12.04], [-2.014, 8.568, 12.292], [-5.679, 7.32, 12.388], [-2.647, 2.262, 12.5], [0.218, 5.717, 12.576], [1.694, 3.792, 13.358], [-2.124, 6.317, 13.428], [-5.052, 5.201, 13.409], [-0.545, 2.651, 13.565], [-3.623, 10.4, 13.697], [-4.27, 7.795, 14.808], [2.379, 6.115, 14.849], [-6.904, 6.873, 14.827], [-2.879, 3.79, 14.869], [-1.611, 8.642, 14.902], [-0.211, 4.953, 14.962], [-2.292, 6.326, 16.256], [-4.904, 5.387, 16.258], [1.786, 3.57, 16.275], [-3.592, 10.149, 16.385], [0.363, 7.321, 16.364], [-0.879, 2.613, 16.438], [2.425, 5.905, 17.665], [-1.6, 8.721, 17.678], [-0.25, 4.967, 17.705], [-6.897, 6.843, 17.644], [-4.254, 7.76, 17.644], [-2.936, 4.014, 17.674], [1.761, 3.53, 19.118], [-2.254, 6.368, 19.138], [-0.911, 2.589, 19.154], [-3.595, 10.149, 19.143], [-4.931, 5.412, 19.129], [0.423, 7.329, 19.136], [-6.924, 6.832, 20.526], [-2.922, 4.011, 20.544], [2.42, 5.899, 20.526], [-4.259, 7.774, 20.513], [-1.592, 8.727, 20.537], [-0.249, 4.962, 20.528], [1.756, 3.532, 21.902], [-2.256, 6.368, 21.942], [-0.916, 2.588, 21.928], [-3.6, 10.139, 21.923], [-4.92, 5.416, 21.925], [0.419, 7.316, 21.928], [-6.919, 6.823, 23.347], [-2.924, 3.994, 23.409], [2.422, 5.91, 23.385], [-4.253, 7.782, 23.376], [-1.594, 8.739, 23.372], [-0.263, 4.955, 23.358]]}, "structure_relaxed_in_r2scan": {"lattice_angstrom": [[4.01, 5.671, 0.0], [-8.019, 5.671, 0.0], [-5.666, -0.028, 42.344]], "species": ["Nb", "Nb", "Nb", "Nb", "Nb", "Nb", "Pt", "Pt", "Pt", "Pt", "Pt", "Pt", "As", "Ga", "Pt", "Pt", "Pt", "Ga", "Ga", "As", "As", "Ga", "Ga", "As", "Ga", "As", "As", "As", "As", "Ga", "As", "Ga", "Ga", "Ga", "Ga", "Ga", "As", "As", "As", "Ga", "As", "Ga", "As", "Ga", "As", "Ga", "As", "Ga", "As", "Ga", "As", "Ga", "As", "Ga", "As", "Ga", "As", "Ga", "As", "Ga", "As", "Ga", "As", "Ga", "As", "Ga", "As", "Ga", "As", "Ga", "As", "Ga", "As", "Ga", "As", "Ga", "As", "Ga", "As", "Ga", "As", "As", "As", "As", "Ga", "Ga", "Ga", "Ga", "Ga", "Ga", "As", "As", "As", "As", "As", "Ga", "Ga", "Pt", "As", "Pt", "Pt", "Pt", "Ga", "Ga", "Pt", "Pt", "Pt", "Pt", "Pt", "Pt", "Nb", "Nb", "Nb", "Nb", "Nb", "Nb", "Pt", "Pt", "Pt", "Pt", "Pt", "Pt", "Pt", "Pt", "Pt", "Pt", "Pt", "Pt", "Nb", "Nb", "Nb", "Nb", "Nb", "Nb", "Pt", "Pt", "Pt", "Pt", "Pt", "Pt", "Pt", "Pt", "Pt", "Pt", "Pt", "Pt"], "cartesian_positions_angstrom": [[-4.609, 3.564, -17.718], [-3.25, 8.305, -17.642], [-0.602, 0.724, -17.616], [-5.995, 7.324, -17.608], [0.763, 5.445, -17.588], [-1.948, 4.532, -17.595], [0.05, 3.046, -16.262], [-6.595, 4.965, -16.265], [-1.318, 6.886, -16.254], [-2.673, 2.215, -16.217], [-3.991, 5.996, -16.187], [-5.239, 9.51, -16.146], [1.664, 5.713, -14.918], [-4.484, 3.588, -14.845], [-1.981, 4.49, -14.835], [-2.868, 8.466, -14.592], [-6.379, 7.275, -14.509], [-0.912, 2.154, -14.11], [-3.79, 10.898, -14.073], [-4.16, 6.559, -13.778], [-0.412, 5.881, -13.583], [-6.094, 8.417, -12.296], [-2.08, 8.514, -12.143], [-3.974, 4.157, -12.159], [-1.921, 2.784, -11.968], [-4.109, 9.893, -11.892], [0.027, 4.275, -11.771], [-6.034, 7.102, -10.127], [-2.026, 7.078, -10.1], [-4.041, 5.654, -10.1], [2.019, 7.121, -9.93], [-4.009, 11.372, -9.947], [0.02, 5.747, -9.878], [-6.006, 8.47, -8.062], [-2.018, 8.487, -8.059], [-2.013, 2.879, -7.979], [-4.031, 4.265, -8.052], [-4.012, 9.907, -7.997], [0.016, 4.243, -7.97], [-4.01, 5.671, -6.015], [-2.005, 7.088, -6.015], [0.0, 0.0, -6.015], [-6.015, 7.088, -6.015], [0.0, 5.671, -6.015], [-2.005, 1.418, -6.015], [-2.005, 8.506, -4.01], [-4.01, 4.253, -4.01], [2.005, 2.835, -4.01], [-4.01, 9.924, -4.01], [-2.005, 2.835, -4.01], [0.0, 4.253, -4.01], [-4.01, 5.671, -2.005], [-2.005, 7.088, -2.005], [0.0, 0.0, -2.005], [-6.015, 7.088, -2.005], [0.0, 5.671, -2.005], [-2.005, 1.418, -2.005], [-2.005, 8.506, 0.0], [-4.01, 4.253, 0.0], [2.005, 2.835, 0.0], [-4.01, 9.924, 0.0], [-2.005, 2.835, 0.0], [0.0, 4.253, 0.0], [-4.01, 5.671, 2.005], [-2.005, 7.088, 2.005], [0.0, 0.0, 2.005], [-6.015, 7.088, 2.005], [0.0, 5.671, 2.005], [-2.005, 1.418, 2.005], [-2.005, 8.506, 4.01], [-4.01, 4.253, 4.01], [2.005, 2.835, 4.01], [-4.01, 9.924, 4.01], [-2.005, 2.835, 4.01], [0.0, 4.253, 4.01], [-4.01, 5.671, 6.015], [-2.005, 7.088, 6.015], [0.0, 0.0, 6.015], [-6.015, 7.088, 6.015], [0.0, 5.671, 6.015], [-2.005, 1.418, 6.015], [-4.057, 9.889, 7.948], [-3.965, 4.248, 7.983], [-0.006, 4.235, 8.06], [-1.998, 8.554, 7.998], [-1.998, 2.815, 8.052], [-6.04, 8.448, 8.07], [-3.869, 5.694, 9.939], [-4.138, 11.285, 9.933], [0.007, 5.78, 9.978], [-6.04, 6.858, 10.009], [-1.945, 7.274, 10.074], [1.995, 7.168, 10.147], [-4.368, 9.514, 11.585], [-3.108, 4.57, 12.073], [-2.037, 8.576, 12.328], [-5.698, 7.318, 12.39], [-2.596, 2.227, 12.464], [0.258, 5.707, 12.59], [1.724, 3.799, 13.338], [-2.124, 6.334, 13.468], [-5.048, 5.191, 13.387], [-0.527, 2.67, 13.608], [-3.686, 10.41, 13.697], [-4.28, 7.808, 14.809], [2.329, 6.171, 14.83], [-6.879, 6.85, 14.839], [-2.905, 3.758, 14.834], [-1.621, 8.644, 14.913], [-0.189, 4.948, 14.955], [-2.277, 6.341, 16.255], [-4.896, 5.396, 16.237], [1.785, 3.573, 16.267], [-3.572, 10.144, 16.38], [0.347, 7.323, 16.363], [-0.9, 2.617, 16.43], [2.439, 5.911, 17.662], [-1.607, 8.721, 17.69], [-0.242, 4.964, 17.692], [-6.906, 6.85, 17.638], [-4.261, 7.752, 17.646], [-2.942, 4.019, 17.663], [1.766, 3.534, 19.115], [-2.25, 6.358, 19.138], [-0.915, 2.599, 19.124], [-3.597, 10.154, 19.118], [-4.929, 5.42, 19.112], [0.422, 7.325, 19.119], [-6.929, 6.84, 20.509], [-2.923, 4.013, 20.53], [2.425, 5.902, 20.502], [-4.257, 7.776, 20.49], [-1.59, 8.728, 20.517], [-0.245, 4.96, 20.518], [1.76, 3.547, 21.904], [-2.259, 6.372, 21.934], [-0.914, 2.595, 21.912], [-3.601, 10.143, 21.904], [-4.925, 5.416, 21.911], [0.426, 7.313, 21.913], [-6.911, 6.832, 23.315], [-2.93, 3.993, 23.376], [2.43, 5.917, 23.362], [-4.258, 7.775, 23.35], [-1.59, 8.739, 23.346], [-0.276, 4.957, 23.332]]}}], "notes_on_the_results": {"notes": ["the search could add or remove atoms at the chemical potentials given, as if from a reservoir, and the interface energy includes what that gained; had the two crystals been their only source, with pure elements left over, the same cells would give 1.60 J/m², or less if those elements reacted in turn", "the calculated gap is 0.2 to 0.4 eV narrower than the measured one"]}, "run_times": ["structure search with the learned potential PET-MAD, 2 runs (92 to 146 atoms): 555 to 896 s each on 16 vCPUs (AMD EPYC, Intel Xeon).", "r²SCAN relaxation in our DFT code, 2 runs (92 to 146 atoms): 178 to 302 s each on 16 vCPUs (AMD EPYC).", "r²SCAN single point in our DFT code (92 atoms): 319 s on 16 vCPUs (AMD EPYC).", "r²SCAN single point in our DFT code (146 atoms): 176 s on 60 vCPUs (AMD EPYC)."]}